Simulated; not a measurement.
{"material": "amorphous Ge₂₈Se₃₇S₃₅", "family": "infrared chalcogenide glasses", "design": {"base": "Se", "second": "Ge", "second_percent": 28, "third": "S", "third_percent": 35, "fourth": null, "fourth_percent": 0}, "nominal_atomic_percent": {"Ge": 28.0, "S": 35.0, "Se": 37.0}, "method": "One cell of this glass, which learned potentials quenched from the melt and DFT then relaxed. One cell's values scatter about the glass's. The melts were cooled under a load, which was chosen to bring six trial glasses near their measured densities. So fast a quench leaves more disorder than a real glass has, and the composition may really crystallise or unmix. VASP then calculated the cells in r²SCAN+rVV10 at one k-point, without spin. A cell counts as relaxed if no force is over 0.15 eV/Å. A learned potential proposes how the ions follow a strain or a field, and directions in which it slides are pinned. That can leave one cell's modulus a fifth too high. The moduli are Voigt's averages, an upper bound. Neighbours are counted within 0.4 Å of the sum of their covalent radii but not across four-membered rings, and their means are over the atoms. The mean bond length averages each kind of bond's median. The formation energy is from the elements' crystals and molecules, whose runs had their own cutoff and k-meshes, with no correction. The electrons' responses are plain r²SCAN's. The spectrum is of independent electrons on a finer mesh, with the empty bands raised by HSE06's shift. Tauc's line is fitted where α is 100,000 to 400,000 per cm. The index is at 1550 nm, from that spectrum alone. The index leaves out the defects' absorption, below the Tauc gap or under 0.25 eV in r²SCAN. A nearly gapless cell's index can be a fifth from the others'.", "check_against_measurements": {"summary": "Against measurements on chalcogenide films and glasses, this method's mean error, and its root-mean-square error in a change, were: density 3% low and 4% (32 cases, and 1 with no value); Young's modulus 14% low and 20% (32 cases); index 7% high and 11% (18 cases); dielectric constant κ 4% high and 24% (8 cases, and 2 with no value); Tauc gap 22% low and 29% (27 cases). Over amorphous materials of all sorts, they were 1% high and 2% for 50 bond lengths, and 1% high and 13% for 53 coordination numbers. Between like materials the Tauc gap did no better than predicting no change. There were too few cases to judge dielectric constant κ. No formation energy or thermal conductivity was compared.", "properties": {"density": {"bar": "met", "least_change_taken_as_resolved": "10%"}, "Young's modulus": {"bar": "missed, with an error in a change of 20%, against a bar of 13% and 44% for predicting no change", "least_change_taken_as_resolved": "22%"}, "refractive index": {"bar": "missed, with an error in a change of 11%, against a bar of 3.5% and 22% for predicting no change", "least_change_taken_as_resolved": "13%"}, "mean bond length": {"bar": "missed, with an error in a change of 2.7% among films, against a bar of 2% and 22% for predicting no change", "least_change_taken_as_resolved": "4%"}, "mean coordination number": {"bar": "missed, with an error in a change of 13% (15% among films), against a bar of 10% and 69% for predicting no change", "least_change_taken_as_resolved": "17%"}}, "failed": {"Tauc gap, between like materials": "an error in a change of 29%, against a bar of 9% and 24% for predicting no change"}}, "atoms_in_the_cell": {"Ge": 28, "S": 35, "Se": 37}, "density_g_per_cm3": 3.505, "youngs_modulus_gpa": 15.855, "mean_coordination": 2.56, "mean_bond_length_angstrom": 2.3, "formation_energy_ev_per_atom": -0.202, "bulk_modulus_gpa": 12.567, "shear_modulus_gpa": 6.147, "failures": [], "structure_from_the_learned_potential": {"cubic_cell_side_angstrom": 14.242, "positions_angstrom": {"Ge": [[9.149, 2.618, 10.323], [0.247, 9.444, 6.528], [4.102, 3.195, 7.507], [8.199, 13.459, 0.301], [7.948, 7.467, 7.066], [13.81, 5.345, 3.405], [0.957, 9.981, 10.076], [13.964, 1.424, 6.604], [12.862, 12.352, 5.891], [6.004, 1.108, 5.269], [5.911, 5.866, 0.124], [5.95, 1.238, 1.926], [1.652, 7.099, 2.216], [9.806, 10.441, 6.61], [3.997, 3.696, 0.27], [8.118, 5.51, 10.16], [7.434, 11.933, 8.596], [12.894, 0.843, 3.383], [11.852, 13.261, 0.542], [9.224, 6.44, 13.388], [14.116, 6.568, 6.715], [9.096, 7.806, 4.093], [7.689, 12.063, 11.972], [11.539, 4.098, 11.56], [4.588, 11.795, 9.818], [13.299, 11.15, 12.263], [2.798, 5.696, 8.416], [3.806, 8.757, 0.751]], "S": [[1.754, 5.024, 3.078], [3.253, 4.937, 6.368], [1.364, 10.695, 7.995], [13.721, 7.446, 2.646], [4.924, 12.08, 4.552], [1.509, 7.751, 5.764], [3.787, 4.04, 9.557], [4.912, 4.93, 1.895], [12.737, 9.849, 13.992], [9.076, 1.087, 8.728], [14.101, 13.552, 7.295], [5.936, 10.332, 8.484], [5.089, 1.769, 14.197], [14.007, 10.775, 4.8], [4.605, 4.991, 12.783], [9.188, 6.247, 5.678], [8.259, 7.253, 11.517], [13.557, 3.562, 10.838], [4.521, 1.499, 3.619], [7.223, 3.58, 10.851], [7.951, 4.885, 0.07], [6.473, 13.331, 1.695], [6.172, 13.57, 9.381], [13.131, 4.977, 5.5], [6.882, 6.025, 8.413], [7.631, 0.011, 12.535], [11.486, 2.614, 3.487], [13.504, 0.398, 1.282], [8.352, 12.13, 6.544], [10.391, 2.264, 12.133], [10.205, 9.72, 4.545], [11.671, 13.432, 4.336], [11.673, 11.337, 7.473], [1.077, 2.303, 8.11], [12.723, 8.252, 7.158]], "Se": [[11.795, 2.296, 6.957], [0.466, 5.799, 8.85], [7.866, 2.479, 2.635], [10.325, 6.788, 2.369], [12.298, 11.108, 1.525], [12.46, 3.923, 2.021], [11.53, 5.873, 13.069], [13.848, 1.687, 12.091], [1.702, 3.171, 0.487], [9.624, 8.238, 0.634], [3.365, 8.453, 3.076], [10.337, 4.671, 9.444], [11.955, 13.102, 12.423], [3.618, 11.021, 0.108], [6.329, 2.829, 6.858], [1.513, 11.295, 1.166], [12.909, 9.524, 10.578], [6.796, 8.063, 3.64], [8.757, 11.262, 13.963], [8.215, 0.948, 4.387], [5.285, 13.346, 6.343], [6.362, 8.794, 5.86], [2.066, 7.364, 14.151], [1.229, 11.813, 11.566], [6.033, 8.205, 0.099], [1.785, 1.748, 12.777], [5.658, 10.96, 11.931], [9.362, 8.848, 8.332], [1.975, 12.964, 2.716], [9.197, 11.719, 10.192], [3.759, 7.837, 8.85], [2.637, 8.405, 10.795], [2.742, 11.851, 4.628], [11.187, 0.58, 8.545], [10.045, 0.377, 1.223], [2.878, 1.157, 7.414], [0.644, 1.552, 4.423]]}}, "structure_relaxed_by_dft": {"cubic_cell_side_angstrom": 14.226, "positions_angstrom": {"Ge": [[9.091, 2.562, 10.31], [0.236, 9.431, 6.494], [4.116, 3.214, 7.485], [8.184, 13.459, 0.29], [7.952, 7.451, 7.054], [13.807, 5.312, 3.422], [0.953, 9.969, 10.049], [13.948, 1.432, 6.61], [12.846, 12.336, 5.889], [5.984, 1.128, 5.257], [5.902, 5.872, 0.145], [5.923, 1.23, 1.919], [1.673, 7.075, 2.232], [9.803, 10.42, 6.607], [3.98, 3.693, 0.281], [8.086, 5.487, 10.168], [7.458, 11.931, 8.569], [12.856, 0.85, 3.389], [11.82, 13.256, 0.538], [9.194, 6.438, 13.378], [14.109, 6.55, 6.71], [9.094, 7.785, 4.082], [7.701, 12.043, 11.927], [11.517, 4.059, 11.553], [4.596, 11.83, 9.786], [13.305, 11.149, 12.245], [2.799, 5.712, 8.418], [3.805, 8.766, 0.766]], "S": [[1.776, 4.996, 3.104], [3.247, 4.964, 6.359], [1.371, 10.669, 7.961], [13.715, 7.413, 2.653], [4.933, 12.07, 4.56], [1.514, 7.729, 5.745], [3.802, 4.051, 9.547], [4.905, 4.914, 1.917], [12.716, 9.867, 13.983], [9.066, 1.038, 8.694], [14.09, 13.539, 7.295], [5.926, 10.353, 8.437], [5.095, 1.78, 14.156], [13.98, 10.762, 4.77], [4.586, 5.005, 12.777], [9.21, 6.229, 5.681], [8.203, 7.246, 11.513], [13.528, 3.524, 10.797], [4.483, 1.491, 3.615], [7.18, 3.56, 10.874], [7.944, 4.873, 0.089], [6.449, 13.299, 1.683], [6.203, 13.592, 9.35], [13.13, 4.93, 5.52], [6.88, 5.989, 8.392], [7.612, 0.013, 12.49], [11.443, 2.629, 3.493], [13.472, 0.418, 1.285], [8.382, 12.137, 6.509], [10.357, 2.229, 12.116], [10.204, 9.702, 4.532], [11.631, 13.418, 4.346], [11.682, 11.302, 7.485], [1.089, 2.313, 8.112], [12.699, 8.233, 7.133]], "Se": [[11.78, 2.294, 6.997], [0.471, 5.851, 8.876], [7.83, 2.485, 2.628], [10.324, 6.756, 2.35], [12.284, 11.117, 1.533], [12.435, 3.918, 2.032], [11.49, 5.855, 13.047], [13.86, 1.641, 12.041], [1.692, 3.141, 0.539], [9.636, 8.238, 0.651], [3.367, 8.462, 3.089], [10.284, 4.608, 9.439], [11.952, 13.098, 12.407], [3.559, 11.008, 0.074], [6.342, 2.87, 6.826], [1.474, 11.299, 1.171], [12.897, 9.492, 10.577], [6.799, 8.019, 3.618], [8.768, 11.261, 13.93], [8.187, 0.929, 4.361], [5.304, 13.343, 6.337], [6.423, 8.831, 5.827], [2.084, 7.333, 14.156], [1.232, 11.834, 11.5], [6.048, 8.213, 0.134], [1.794, 1.741, 12.785], [5.67, 10.95, 11.899], [9.329, 8.844, 8.342], [1.92, 12.969, 2.746], [9.238, 11.72, 10.161], [3.786, 7.839, 8.859], [2.639, 8.408, 10.788], [2.747, 11.84, 4.625], [11.185, 0.547, 8.555], [10.019, 0.398, 1.226], [2.89, 1.175, 7.4], [0.63, 1.563, 4.42]]}}, "run_times": ["melt and quench on a learned NEP in LAMMPS, and an anneal on PET-MAD-S 1.6, 6 runs (100 atoms): 1,308 to 1,628 s each on 4 vCPUs (AMD EPYC).", "r²SCAN+rVV10 relaxation in VASP, 6 runs (100 atoms): 267 to 1,390 s each on 16 vCPUs (AMD EPYC).", "r²SCAN response to a field in VASP, 4 runs (100 atoms): 1,048 to 2,773 s each on 16 vCPUs (AMD EPYC, Intel Xeon).", "r²SCAN+rVV10 force constants in VASP, 4 runs (100 atoms): 633 to 1,291 s each on 16 vCPUs (AMD EPYC).", "r²SCAN+rVV10 elastic constants in VASP, 6 runs (100 atoms): 1,061 to 2,348 s each on 16 vCPUs (AMD EPYC, Intel Xeon).", "HSE06 levels in VASP, 4 runs (100 atoms): 160 to 368 s each on 16 vCPUs (AMD EPYC, Intel Xeon).", "r²SCAN optical spectrum in VASP, 4 runs (100 atoms): 595 to 982 s each on 16 vCPUs (AMD EPYC, Intel Xeon)."]}